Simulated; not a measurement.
{"formula": "SrCaSn", "space_group": "Pnma", "property": "point defect", "of": {"defect": "interstitial H"}, "method": {"name": "DD-RSH-CAM supercell at one k-point, with the atoms held where r²SCAN left them after a search in PBEsol, and corrected for its size", "program": "VASP 6.6.1, with our DFT code for the band gap and the permittivities, our DFT code for the step to the valence-band top, and pydefect 0.10.1 for the correction", "known_error": "Hydrogen's levels were 0.13 eV from measured ones on average in eight semiconductors. Any check of this hybrid's levels against measurement, here or in the notes, used r²SCAN's step from the supercell's highest filled level to the valence-band top. None was repeated with the hybrid's own step, which is used here. That step is calculated in our DFT code, and is taken to be the same in VASP."}, "notes": ["Charges from +1 to −1 were calculated, in a supercell of 48 atoms whose images lie 12.8 Å apart. There, at one mean-value k-point, away from Γ, VASP relaxed eleven defect structures with PBEsol, and then, with r²SCAN, the best at each charge that the defect held. A relaxation stops, often at its first step in the second functional, once it is predicted to gain under 4 meV more in the first or 8 meV in the second, and that gain is counted. One that runs out of steps may have up to 50 meV left. The size correction (after Kumagai and Oba) uses a static permittivity of 22 to 23 by axis.", "Only its likeliest places were calculated, so a lower one may have been missed. Only the nearest neighbours are listed, so longer bonds may be left out."], "caution": "Some of these results are doubtful; see the notes after them.", "structure": {"cell": {"a": 8.455, "b": 5.17, "c": 9.609}, "sites": [["Sr", "4c", 0.0211, 0.25, 0.1821], ["Ca", "4c", 0.1488, 0.25, 0.5714], ["Sn", "4c", 0.2652, 0.25, 0.8916]], "relaxed_in": "r²SCAN", "starting_structure": "a measured one from the Crystallography Open Database"}, "values": {"host_band_gap_eV": 0.61, "stable_charges": [1, -1], "further_charges_may_be_stable": true, "transition_levels": [{"charges": "+1/-1", "above_valence_band_eV": 0.07, "below_conduction_band_eV": 0.54}]}, "ground_state": {"method": "r²SCAN", "program": "our DFT code", "energy_above_hull_meV_per_atom": 0, "magnetic_order": "none"}, "notes_on_the_results": {"notes": ["VASP then ran DD-RSH-CAM on three of the defect's structures and on the perfect cell, with the atoms held. Those are the states that were stable in r²SCAN or might become so, and the hybrid hasn't tested any other charge. The valence-band top is the perfect cell's highest level, moved by DD-RSH-CAM's own step from its k-point to the true top, and the gap of 0.6 eV is DD-RSH-CAM's by our DFT code. These values leave out spin–orbit coupling, which narrows the ground state's gap by 0.04 eV. The step from the perfect cell's highest filled level to the valence-band top is 0.12 eV, by two DD-RSH-CAM runs in our DFT code on r²SCAN's structures: the perfect supercell at its one k-point, and the crystal's own cell on a k-mesh. Having only one k-point shifts that level, usually downwards through the exact exchange, and counting the step from it cancels that error. DD-RSH-CAM's share of exact exchange falls from 100% at short range to 8% at long range, which is the inverse of the crystal's electronic permittivity, and is half way between at 0.4 Å.", "As the Fermi level rises through the gap, the defect's charge goes from +1 to −1. (+1/−1) lies 0.07 eV above the valence-band top and 0.54 eV below the conduction-band bottom. It takes more than one electron at once, but there the charge 0 lies 0.06 eV higher by a hydrogen-like estimate, so near that a negative U isn't shown.", "Counting from the valence-band top, the study from r²SCAN's energies, in HSE06's gap of 0.7 eV, has (+1/−1) at 0.08 eV. That puts (+1/−1) 0.59 eV below HSE06's conduction-band bottom.", "At a charge of +1, it has 1 Sn at 1.87 Å. At a charge of −1, it has 1 Ca at 2.18 Å and 3 Sr at 2.39 to 2.54 Å.", "The level (+1/−1) lies so near the valence-band top that the charge +1 may not be stable.", "The remaining notes are on the crystal's structure and ground state.", "At its size, the gap in r²SCAN is typically 20 to 40% too narrow, by our tests, and can be under half the real one."]}, "run_times": {"this_property": ["Our DFT code, r²SCAN DFPT permittivity and Born charges with their ground state (12 atoms, 90 k-points, further k-points of its own for the field's response): 88 s on 16 vCPUs (AMD EPYC).", "Our DFT code, RPA@r²SCAN dielectric matrix at one q-point with its ground state (12 atoms, 2 k-points, 1,752 empty bands, 150 eV screening cutoff): 1.7 min on 16 vCPUs (Intel Xeon).", "Our DFT code, DD-RSH-CAM single point (12 atoms, 54 k-points): 92 s on 32 vCPUs (Intel Xeon).", "Our DFT code, DD-RSH-CAM's screened stand-in single point with band energies (12 atoms, 54 k-points, bands at 4 k-points): 1.9 min on 32 vCPUs (AMD EPYC).", "Our DFT code, r²SCAN single point, 2 runs (12 atoms): 11 s (24 k-points) and 19 s (90 k-points) on 4 vCPUs (AMD EPYC).", "Our DFT code, HSE06 single point with band energies (12 atoms, 54 k-points, bands at 4 k-points): 2.5 min on 32 vCPUs (AMD EPYC).", "Our DFT code, r²SCAN single point with band energies (12 atoms, 54 k-points, bands at 4 k-points): 13 s on 4 vCPUs (AMD EPYC).", "Our DFT code, r²SCAN DFPT Γ-point phonons, permittivity and Born charges with their ground state (12 atoms, 90 k-points, further k-points of its own for the field's response): 2.3 min on 16 vCPUs (AMD EPYC).", "pydefect, finite-size charge corrections, 13 runs: 2 to 4 s each on 4 vCPUs (AMD EPYC), summing to 31 s.", "Our DFT code, DD-RSH-CAM single point of the perfect supercell for the step to the valence-band top (48 atoms, 1 k-point): 18 s on 16 vCPUs (Intel Xeon).", "Our DFT code, DD-RSH-CAM single point with band edges for the step to the valence-band top (12 atoms, 45 k-points): 18 s on 16 vCPUs (Intel Xeon).", "Its runs, timed or not, include those on the perfect crystal, and the semilocal search for the defect's structures."]}}